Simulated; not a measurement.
{"formula": "NaBa4Bi3O", "space_group": "I4/mcm", "property": "relaxed structure and formation energy", "method": {"name": "r²SCAN+rVV10", "program": "dft"}, "notes": ["A learned potential took the relaxation's first steps, and DFT finished it. No distortion of lower symmetry was looked for, except any that an order of spins or orbitals brings, so the crystal may be unstable against one.", "The values with spin–orbit coupling rest on a further run, with no atom moved. All the others leave it out.", "The hull is built from a list of measured and predicted phases of these elements, in the same method. Most of those were relaxed by a learned potential and then loosely by DFT, which in a few left the potential's cell as it was.", "Without spin–orbit coupling, which lowers free atoms of Tl, Pb, Bi and Po, the cohesive energy is too high.", "A label such as Bi1 counts that element's sites, in the structure's order.", "The formation energy is relative to bcc Na, bcc Ba, rhombohedral Bi and O₂ molecules.", "Our list of phases has no other structure of this formula, so none was compared.", "Without spin–orbit coupling, the gap in r²SCAN+rVV10 of a compound of Pb, Bi or Po can be far wider than the real one, as it is in PbTe and Bi₂Te₃.", "With spin–orbit coupling a gap in r²SCAN+rVV10 is usually too narrow, so it needn't be nearer the real one than the gap without."], "caution": "Some of these results are doubtful; see the notes after them.", "structure": {"cell": {"a": 8.742, "c": 16.995}, "sites": [["Na", "4c", 0, 0, 0], ["Ba", "16l", 0.1584, 0.6584, 0.1547], ["Bi", "4a", 0, 0, 0.25], ["Bi", "8h", 0.3749, 0.8749, 0], ["O", "4b", 0, 0.5, 0.25]], "relaxed_in": "r²SCAN+rVV10", "before_relaxation": {"source": "a guess, made by putting other elements into another crystal's structure, and relaxing or resizing it with learned potentials", "space_group": "I4/mcm", "cell": {"a": 8.817, "c": 16.98}, "sites": [["Na", "4c", 0, 0, 0], ["Ba", "16l", 0.1571, 0.6571, 0.1551], ["Bi", "4a", 0, 0, 0.25], ["Bi", "8h", 0.3754, 0.8754, 0], ["O", "4b", 0, 0.5, 0.25]]}}, "values": {"formation_energy_eV_per_atom": -1.474, "energy_above_hull_meV_per_atom": 0, "cohesive_energy_eV_per_atom": 3.75, "band_gap_eV": 0.62, "gap_is_direct": false, "least_direct_gap_eV": 0.96, "density_g_per_cm3": 6.21, "volume_Å3_per_atom": 36.08, "magnetic_order": "none", "formation_energy_with_spin_orbit_eV_per_atom": -1.466, "band_gap_with_spin_orbit_eV": 0.46, "least_direct_gap_with_spin_orbit_eV": 0.77, "dimensions_of_bonding": 3, "is_polar": false, "nearest_neighbours_Å": {"Ba–O": 2.54, "Bi–Bi": 3.09, "Na–Bi": 3.46, "Ba–Bi": 3.62}, "neighbours": {"Na": "4 Bi at 3.46 Å and 8 Ba at 4.21 Å", "Ba": "1 O at 2.54 Å, 5 Bi (2 at 3.62, 2 at 3.67 and 1 at 3.75 Å), 2 Ba at 3.92 and 3.95 Å and 2 Na at 4.21 Å", "Bi1": "8 Ba at 3.67 Å", "Bi2": "1 Bi at 3.09 Å, 2 Na at 3.46 Å and 6 Ba (4 at 3.62 and 2 at 3.75 Å)", "O": "4 Ba at 2.54 Å [OBa₄ tetrahedron, angles 101 to 114°]"}, "lowest_mixture_of_other_formulas": [{"formula": "Ba2BiO", "space_group": "I4/m", "share_of_atoms": 0.444, "formation_energy_eV_per_atom": -2.017, "structure_is_from": "our own calculations"}, {"formula": "NaBaBi", "space_group": "P-62m", "share_of_atoms": 0.333, "formation_energy_eV_per_atom": -0.97, "structure_is_from": "the Materials Project"}, {"formula": "Ba11Bi10", "space_group": "Immm", "share_of_atoms": 0.179, "formation_energy_eV_per_atom": -1.142, "structure_is_by_analogy": true}, {"formula": "Ba2Bi3", "space_group": "Immm", "share_of_atoms": 0.043, "formation_energy_eV_per_atom": -0.952, "structure_is_from": "the Materials Project"}], "energy_above_that_mixture_meV_per_atom": -8}, "notes_on_the_results": {"notes": ["With a gap as narrow as this crystal's, r²SCAN+rVV10 can put the wrong valley lowest, as it does in Ge.", "The relaxed crystal is itself among the listed phases, one built by analogy with a form of KBa₄Bi₃O.", "No moments survive from a start with parallel spins.", "The band gap is indirect, from Γ to a point near k = (0.25, 0.25, 0). At their nearest, the two edges' k-points lie 0.26 Å⁻¹ apart. The least direct gap lies at a point near k = (0.2, 0.2, 0). Here k is in the reciprocal axes of the conventional cell.", "Spin–orbit coupling changes the gap by at most a third, and on average narrows the direct gaps by under a third of the least one, so the bands are taken not to be inverted by it."], "on_the_method": {"known_error": "On compounds with a large volume per atom in our tests, it missed measured formation enthalpies by 0.06 eV per atom and volumes by 1.7% on average. Its competing phases and elements may have used any of our builds. Put on one zero, their energies agreed within 0.13 meV per atom in nine of ten, but about one magnetic run in fifty ended in another state."}}, "run_times": {"relaxation_and_ground_state": ["The learned potential PET-MAD, first guess at the structure, which DFT may not use (18 atoms): 8 s on 4 vCPUs (Intel Xeon).", "r²SCAN+rVV10 single point, 2 runs (18 atoms, 16 k-points): 12 s and 27 s (spin-polarised) on 4 vCPUs (Intel Xeon).", "r²SCAN+rVV10 relaxation, 2 runs (18 atoms): 8 s (75 k-points, 2 steps) and 21 s (32 k-points, 6 steps) on 16 vCPUs (Intel Xeon).", "r²SCAN+rVV10 single point with band energies, 4 runs (18 atoms, 32 k-points): from 10 s (bands at 11 k-points) to 21 s (bands at 24 k-points) on 16 vCPUs (Intel Xeon), summing to 63 s.", "r²SCAN+rVV10+SOC single point with band energies, 2 runs (18 atoms, 16 k-points): 26 s (bands at 10 k-points) and 49 s (with a search for the band edges over many further k-points) on 16 vCPUs (Intel Xeon).", "Together these used 48 vCPU-minutes."]}}